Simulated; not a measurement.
{"material": "amorphous Si₀.₆La₀.₄O₁.₈ on InGaAs₂", "family": "amorphous insulators on silicon, germanium and other cubic channels", "design": {"channel": "InGaAs2", "host": "Si", "guest": "La", "share": 0.4, "nitrogen": 0}, "what": "one cell of amorphous Si₀.₆La₀.₄O₁.₈", "formula": "La16O72Si24", "method": "Quenched from the melt with the learned potential PET-MAD, which also gave the vibrations, and relaxed with its cell in r²SCAN (our DFT code). The gap with vibrations is from one snapshot, so its difference from the gap at rest is noisy. A gap is at Γ. It passes over one filled level for every 20 anions, and up to as many empty ones that are spread over fewer than ten atoms. The optical permittivity is from r²SCAN in VASP.", "check_against_measurements": {"summary": "This method failed its check, against internal photoemission from one group on 12 channels and photoemission from seven groups on silicon. Between channels, a change in the insulator's conduction edge over the channel's valence edge was 0.68 eV off (root mean square), where 0.5 was allowed and predicting no change gives 0.70. A change of insulator was 0.69 eV off for electrons, against 0.64, and 0.87 for holes, against 0.92. Without silica, both were about twice as far off as predicting no change. Against internal photoemission, the conduction edges of insulators other than silica lay 0.5 eV too low on silicon, on average, and 0.5 eV too high on germanium. Barriers for holes were 0.7 eV too high on average, and Al₂O₃'s and HfO₂'s on silicon 0.9 to 2.3 eV too high. Nine of the alloy channels weren't compared, SiGe among them. The channel's gap, which the barrier for electrons subtracts, is unchecked, as are the density, the permittivity and the bonds.", "properties": {}}, "caveats": ["By our own rule, a cell is partly crystallised if its cations' strongest Bragg peak is over half a perfect crystal's. Glassy ones have 0.15 to 0.4 of it, and some lie between.", "The hybrid's gaps of these glasses can miss those of real films by about 2 eV either way. Silica's is 9.9 eV against a measured 8.9 (Afanas'ev and Stesmans, 2000)."], "quench_ps": 13.8, "partly_crystallised": false, "density_g_cm3": 4.095, "optical_permittivity_zz": 2.964, "gap_ev": {"r2scan": 4.725, "hse06": 5.968, "dielectric_dependent_pbe0": 7.557, "dielectric_dependent_pbe0_with_vibrations": 7.269}, "cations": {"La": {"anions_around": 7.25, "median_bond_angstrom": 2.502}, "Si": {"anions_around": 4.0, "median_bond_angstrom": 1.628}}, "largest_force_left_ev_angstrom": 0.033, "structure_from_learned_potential": {"lattice_angstrom": [[11.798, 0.0, 0.0], [0.0, 11.798, 0.0], [0.0, 0.0, 11.798]], "sites_fractional": [["O", 0.8997, 0.7903, 0.6867], ["O", 0.4, 0.8735, 0.5785], ["O", 0.1491, 0.5908, 0.0392], ["Si", 0.3615, 0.6784, 0.3482], ["La", 0.8694, 0.776, 0.8839], ["O", 0.9024, 0.5766, 0.86], ["O", 0.8515, 0.8508, 0.2232], ["Si", 0.7653, 0.7395, 0.2099], ["La", 0.6132, 0.7749, 0.4563], ["O", 0.5683, 0.2129, 0.7561], ["La", 0.23, 0.9763, 0.0716], ["O", 0.9647, 0.7531, 0.0585], ["O", 0.2338, 0.6777, 0.3949], ["La", 0.647, 0.0614, 0.8727], ["La", 0.0164, 0.9015, 0.5297], ["La", 0.9997, 0.238, 0.6617], ["Si", 0.1417, 0.6317, 0.4854], ["O", 0.1476, 0.6384, 0.818], ["Si", 0.2972, 0.2272, 0.1089], ["O", 0.4164, 0.3469, 0.8693], ["O", 0.2215, 0.8, 0.9521], ["O", 0.0436, 0.483, 0.7004], ["Si", 0.6115, 0.2894, 0.3926], ["Si", 0.9397, 0.0447, 0.9538], ["O", 0.515, 0.3926, 0.3792], ["O", 0.8371, 0.6312, 0.2478], ["O", 0.0046, 0.9422, 0.8792], ["La", 0.7244, 0.042, 0.2178], ["O", 0.622, 0.2202, 0.2766], ["O", 0.4005, 0.3156, 0.1298], ["O", 0.5643, 0.5446, 0.0626], ["O", 0.8439, 0.1, 0.8793], ["O", 0.1382, 0.8675, 0.6961], ["O", 0.3897, 0.0605, 0.6944], ["O", 0.718, 0.0158, 0.42], ["Si", 0.9583, 0.8678, 0.1337], ["Si", 0.6204, 0.7542, 0.7842], ["O", 0.2409, 0.4572, 0.274], ["O", 0.1807, 0.3041, 0.0698], ["O", 0.5958, 0.2422, 0.9668], ["O", 0.6866, 0.7137, 0.6668], ["La", 0.3294, 0.865, 0.7884], ["O", 0.4632, 0.9482, 0.9145], ["O", 0.0364, 0.7154, 0.486], ["O", 0.6181, 0.9774, 0.0668], ["O", 0.5883, 0.1958, 0.495], ["Si", 0.4532, 0.0077, 0.5907], ["Si", 0.0927, 0.9721, 0.7713], ["O", 0.0077, 0.4748, 0.2595], ["O", 0.4075, 0.0321, 0.4579], ["Si", 0.6789, 0.0889, 0.5279], ["O", 0.2089, 0.9384, 0.4481], ["O", 0.31, 0.1486, 0.9971], ["O", 0.9315, 0.3222, 0.484], ["O", 0.6116, 0.4194, 0.8158], ["La", 0.6053, 0.3511, 0.1241], ["La", 0.4443, 0.53, 0.7727], ["O", 0.4897, 0.7437, 0.7524], ["La", 0.6915, 0.3367, 0.646], ["O", 0.769, 0.1442, 0.6121], ["O", 0.0234, 0.119, 0.4392], ["Si", 0.2108, 0.6636, 0.9396], ["O", 0.1901, 0.2189, 0.6069], ["O", 0.8865, 0.963, 0.0535], ["O", 0.5247, 0.7694, 0.0334], ["O", 0.388, 0.6457, 0.2233], ["O", 0.7337, 0.708, 0.0746], ["O", 0.5901, 0.9996, 0.5976], ["O", 0.403, 0.9288, 0.1331], ["O", 0.3386, 0.6114, 0.9264], ["Si", 0.3387, 0.9048, 0.4536], ["Si", 0.6099, 0.6647, 0.0197], ["Si", 0.8188, 0.7066, 0.6178], ["Si", 0.0734, 0.2573, 0.9944], ["O", 0.2029, 0.6196, 0.6082], ["O", 0.2004, 0.027, 0.8352], ["La", 0.2822, 0.2174, 0.7909], ["Si", 0.1663, 0.5438, 0.7189], ["O", 0.9119, 0.2294, 0.2699], ["La", 0.2285, 0.1541, 0.4247], ["O", 0.0166, 0.0433, 0.6828], ["La", 0.8509, 0.513, 0.4039], ["O", 0.1054, 0.3009, 0.3532], ["O", 0.1006, 0.5044, 0.449], ["O", 0.2636, 0.453, 0.7399], ["La", 0.331, 0.5059, 0.1078], ["Si", 0.5, 0.9062, 0.0424], ["O", 0.7194, 0.3596, 0.4372], ["Si", 0.8663, 0.2867, 0.1505], ["O", 0.5336, 0.469, 0.5904], ["O", 0.6467, 0.6578, 0.8828], ["O", 0.8514, 0.5708, 0.6337], ["O", 0.7804, 0.1927, 0.1036], ["O", 0.0913, 0.2724, 0.8608], ["O", 0.8057, 0.7398, 0.4871], ["O", 0.9653, 0.3233, 0.0558], ["Si", 0.9824, 0.2399, 0.3885], ["O", 0.3986, 0.8146, 0.37], ["O", 0.6549, 0.7852, 0.2738], ["O", 0.0714, 0.9176, 0.1821], ["Si", 0.9134, 0.5035, 0.7449], ["Si", 0.5365, 0.5076, 0.4595], ["La", 0.9539, 0.548, 0.0884], ["O", 0.2625, 0.1479, 0.2162], ["O", 0.8013, 0.406, 0.1688], ["O", 0.0393, 0.1216, 0.0139], ["Si", 0.546, 0.3056, 0.8564], ["O", 0.8614, 0.3779, 0.741], ["O", 0.4419, 0.6104, 0.4409], ["O", 0.688, 0.865, 0.8268], ["O", 0.6511, 0.5774, 0.4285], ["Si", 0.1211, 0.4383, 0.3273]]}, "structure_after_r2scan": {"lattice_angstrom": [[12.058, -0.33, 0.018], [-0.33, 11.494, -0.083], [0.018, -0.083, 11.856]], "sites_fractional": [["O", 0.9068, 0.78, 0.6999], ["O", 0.3842, 0.8873, 0.5871], ["O", 0.1513, 0.5955, 0.0396], ["Si", 0.3694, 0.6803, 0.3569], ["La", 0.8601, 0.7698, 0.8908], ["O", 0.9035, 0.5694, 0.8652], ["O", 0.8537, 0.854, 0.2224], ["Si", 0.7628, 0.7391, 0.2126], ["La", 0.6229, 0.789, 0.4655], ["O", 0.5956, 0.2104, 0.7703], ["La", 0.231, 0.9778, 0.0759], ["O", 0.9593, 0.7463, 0.061], ["O", 0.2427, 0.6744, 0.4018], ["La", 0.6734, 0.0807, 0.9052], ["La", 0.0205, 0.8756, 0.5261], ["La", 0.9811, 0.2219, 0.651], ["Si", 0.1516, 0.6128, 0.486], ["O", 0.144, 0.6347, 0.8194], ["Si", 0.2935, 0.2352, 0.1039], ["O", 0.4204, 0.3377, 0.8489], ["O", 0.2233, 0.8068, 0.9483], ["O", 0.0379, 0.4829, 0.6952], ["Si", 0.6217, 0.2934, 0.3956], ["Si", 0.953, 0.0373, 0.9443], ["O", 0.5277, 0.3939, 0.3771], ["O", 0.8264, 0.6268, 0.2472], ["O", 0.01, 0.9308, 0.8715], ["La", 0.7258, 0.0368, 0.2302], ["O", 0.6334, 0.2215, 0.2801], ["O", 0.3975, 0.329, 0.1244], ["O", 0.5545, 0.5473, 0.061], ["O", 0.8681, 0.101, 0.8697], ["O", 0.14, 0.8542, 0.6865], ["O", 0.3931, 0.0867, 0.6959], ["O", 0.7063, 0.0053, 0.4289], ["Si", 0.9569, 0.8684, 0.1308], ["Si", 0.6204, 0.7674, 0.7869], ["O", 0.2332, 0.4544, 0.258], ["O", 0.1832, 0.3109, 0.0619], ["O", 0.5893, 0.2622, 0.9767], ["O", 0.6898, 0.7189, 0.6742], ["La", 0.337, 0.879, 0.7939], ["O", 0.4683, 0.9555, 0.9224], ["O", 0.0367, 0.6768, 0.4788], ["O", 0.6146, 0.9821, 0.0822], ["O", 0.5941, 0.1986, 0.4975], ["Si", 0.4469, 0.0242, 0.5936], ["Si", 0.0936, 0.9595, 0.7601], ["O", 0.0094, 0.4854, 0.2697], ["O", 0.4008, 0.0453, 0.4622], ["Si", 0.6751, 0.0893, 0.5334], ["O", 0.2084, 0.9314, 0.4404], ["O", 0.3043, 0.1513, 0.9944], ["O", 0.9311, 0.3149, 0.4718], ["O", 0.6088, 0.4317, 0.8135], ["La", 0.5966, 0.3644, 0.1374], ["La", 0.443, 0.5312, 0.7687], ["O", 0.494, 0.7551, 0.748], ["La", 0.6917, 0.3475, 0.6498], ["O", 0.7714, 0.1479, 0.6095], ["O", 0.008, 0.1056, 0.4268], ["Si", 0.2107, 0.6663, 0.936], ["O", 0.1738, 0.2156, 0.5953], ["O", 0.8906, 0.9538, 0.0407], ["O", 0.5188, 0.7724, 0.0392], ["O", 0.3952, 0.651, 0.2314], ["O", 0.7251, 0.7142, 0.0784], ["O", 0.5792, 0.0025, 0.5986], ["O", 0.3986, 0.9304, 0.1374], ["O", 0.3353, 0.6188, 0.9181], ["Si", 0.3359, 0.9099, 0.4579], ["Si", 0.6031, 0.6722, 0.0212], ["Si", 0.8178, 0.7031, 0.6284], ["Si", 0.0753, 0.2566, 0.9914], ["O", 0.2063, 0.6163, 0.6107], ["O", 0.1981, 0.0279, 0.82], ["La", 0.2657, 0.2264, 0.78], ["Si", 0.1631, 0.5402, 0.7196], ["O", 0.8928, 0.213, 0.2607], ["La", 0.2134, 0.1521, 0.4184], ["O", 0.0167, 0.025, 0.6718], ["La", 0.8642, 0.5266, 0.4114], ["O", 0.0914, 0.2879, 0.3276], ["O", 0.1279, 0.4767, 0.4513], ["O", 0.2557, 0.4493, 0.7425], ["La", 0.3305, 0.5193, 0.1043], ["Si", 0.496, 0.9117, 0.0495], ["O", 0.7259, 0.3712, 0.443], ["Si", 0.8594, 0.2732, 0.1378], ["O", 0.5291, 0.4658, 0.5907], ["O", 0.6388, 0.6681, 0.8852], ["O", 0.8415, 0.5623, 0.6429], ["O", 0.7784, 0.1717, 0.0844], ["O", 0.0839, 0.2749, 0.8584], ["O", 0.82, 0.7455, 0.4997], ["O", 0.969, 0.3136, 0.0581], ["Si", 0.9717, 0.2279, 0.3754], ["O", 0.4071, 0.8209, 0.3833], ["O", 0.6617, 0.7907, 0.2815], ["O", 0.0684, 0.9223, 0.1801], ["Si", 0.9137, 0.4976, 0.7483], ["Si", 0.5414, 0.5118, 0.4633], ["La", 0.9602, 0.5425, 0.0907], ["O", 0.2599, 0.1553, 0.2121], ["O", 0.8019, 0.3955, 0.1533], ["O", 0.0503, 0.1149, 0.0116], ["Si", 0.5496, 0.3091, 0.8563], ["O", 0.8607, 0.3664, 0.7439], ["O", 0.4478, 0.6103, 0.4443], ["O", 0.692, 0.8799, 0.8328], ["O", 0.6554, 0.5892, 0.4419], ["Si", 0.12, 0.4301, 0.3199]]}, "run_times": ["r²SCAN and HSE06 on the channel's crystal in our DFT code (8 atoms): 279 s on 16 vCPUs (AMD EPYC).", "melt, quench and vibrations of the glass with PET-MAD, 6 runs (112 atoms): 1,949 to 2,708 s each on 4 vCPUs (AMD EPYC).", "r²SCAN relaxation of the glass in our DFT code, 6 runs (112 atoms): 209 to 543 s each on 16 vCPUs (AMD EPYC).", "levels of the glass in our DFT code, once with HSE06 and twice with dielectric-dependent PBE0, 6 runs (112 atoms): 307 to 638 s each on 16 vCPUs (AMD EPYC).", "melt and quench of the insulator on the channel with PET-MAD, 10 runs (240 atoms): 573 to 1,141 s each on 16 vCPUs (AMD EPYC, Intel Xeon).", "r²SCAN relaxation of the stack in our DFT code, 10 runs (240 atoms): 208 to 1,021 s each on 16 vCPUs (AMD EPYC, Intel Xeon)."]}